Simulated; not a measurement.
{"formula": "C5H5ClN2", "space_group": "P2_1/c", "property": "effective masses", "method": {"name": "r²SCAN+rVV10 without spin–orbit coupling or phonons, as the bare bands' conductivity masses, averaged over each edge's carriers at 300 K", "program": "The DFT code and BoltzTraP2 26.3.1"}, "notes": ["A carrier's mass is the harmonic mean over directions.", "The distance to the next band is the least at one k-point, among the states within 0.1 eV of the edge.", "A density-of-states mass gives the effective density of states at 300 K, and can lie under the conductivity mass where a band isn't parabolic.", "Coordinates of k are in the reciprocal axes of the conventional cell.", "The remaining notes are on the crystal's structure and ground state.", "In a crystal of molecules, the gap in r²SCAN+rVV10 was typically 35 to 45% narrower than by G₀W₀ in our tests."], "values": {"electron_mass_mₑ": 6.0, "electron_masses_by_direction_mₑ": {"along b": 2.7, "at 9° from [101]": 12, "at 25° from [10−1]": 20}, "electron_density_of_states_mass_mₑ": 13, "effective_density_of_conduction_states_at_300_K_per_cm3": 1.1e+21, "conduction_bottom_at": "zone-boundary point k = (0.5, 0.5, −0.5)", "distance_to_the_next_conduction_band_eV": 0.0, "hole_mass_mₑ": 4.3, "hole_masses_by_direction_mₑ": {"at 4° from c": 2.7, "along b": 3.4, "at 4° from the normal to the bc plane": 27}, "hole_density_of_states_mass_mₑ": 3.7, "effective_density_of_valence_states_at_300_K_per_cm3": 1.8e+20, "valence_top_at": "Γ", "distance_to_the_next_valence_band_eV": 0.05}, "structure": {"cell": {"a": 13.205, "b": 5.743, "c": 7.011, "beta": 103.87}, "sites": [["C", "4e", 0.1489, 0.1459, 0.469], ["C", "4e", 0.2208, 0.7046, 0.0973], ["C", "4e", 0.2466, 0.2219, 0.4447], ["C", "4e", 0.3187, 0.6403, 0.0772], ["C", "4e", 0.332, 0.0789, 0.5009], ["H", "4e", -0.0067, 0.2164, 0.4306], ["H", "4e", 0.065, 0.0747, 0.8376], ["H", "4e", 0.2081, 0.6261, 0.6567], ["H", "4e", 0.2545, 0.1071, 0.8851], ["H", "4e", 0.4078, 0.1348, 0.4851], ["N", "4e", 0.0638, 0.2146, 0.9239], ["N", "4e", 0.1375, 0.5651, 0.0456], ["Cl", "4e", 0.4228, 0.6676, 0.6387]], "relaxed_in": "r²SCAN+rVV10", "starting_structure": "a measured one from the Crystallography Open Database"}, "ground_state": {"method": "r²SCAN+rVV10", "program": "dft", "energy_above_hull_meV_per_atom": 272, "magnetic_order": "none"}, "notes_on_the_results": {"notes": ["Two bands meet at the conduction bottom, to within 5 meV."], "on_the_method": {"known_error": "We have no test on crystals of molecules or on bands as narrow as its electrons' and holes', whose masses depend strongly on the functional, and whose real carriers often hop as small polarons."}}, "run_times": {"this_property": ["r²SCAN+rVV10 single point with band energies, 6 runs (52 atoms, 24 k-points): from 4 s (bands at 1 k-point) to 39 s (bands at 251 k-points) on 16 vCPUs, summing to 2.2 min.", "BoltzTraP2, band interpolation and Boltzmann transport (52 atoms, 8 bands, 506 irreducible k-points): 4 s on 4 vCPUs (AMD EPYC).", "Together these used 35 vCPU-minutes."]}}